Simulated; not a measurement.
{"formula": "Rb2KAsF6", "space_group": "Fm-3m", "property": "relaxed structure and formation energy", "method": {"name": "r²SCAN", "program": "dft", "known_error": "On oxides and halides in our tests, it missed measured formation enthalpies by 0.07 eV per atom and volumes by 1% on average. Its competing phases and elements may have used any of our builds. Put on one zero, their energies agreed within 0.13 meV per atom in nine of ten, but about one magnetic run in fifty ended in another state."}, "notes": ["A learned potential took the relaxation's first steps, and DFT finished it. No distortion of lower symmetry was looked for, except any that an order of spins or orbitals brings, so the crystal may be unstable against one.", "The hull is built from a list of measured and predicted phases of these elements, in the same method. Most of those were relaxed by a learned potential and then loosely by DFT, which in a few left the potential's cell as it was.", "The formation energy is relative to bcc Rb, bcc K, black As (not its usual form) and F₂ molecules.", "The relaxed crystal is itself among the listed phases, one from the Materials Project.", "The gap of a halide in r²SCAN is typically 25 to 35% too narrow, by our tests."], "values": {"formation_energy_eV_per_atom": -2.66, "energy_above_hull_meV_per_atom": 76, "cohesive_energy_eV_per_atom": 3.71, "band_gap_eV": 4.98, "gap_is_direct": true, "least_direct_gap_eV": 4.98, "density_g_per_cm3": 3.54, "volume_Å3_per_atom": 18.74, "magnetic_order": "none", "dimensions_of_bonding": 3, "is_polar": false, "nearest_neighbours_Å": {"As–F": 2.05, "K–F": 2.49, "Rb–F": 3.22}, "neighbours": {"Rb": "12 F at 3.22 Å [RbF₁₂ cuboctahedron]", "K": "6 F at 2.49 Å [KF₆ octahedron]", "As": "6 F at 2.05 Å [AsF₆ octahedron]", "F": "1 As at 2.05 Å, 1 K at 2.49 Å and 4 Rb at 3.22 Å"}, "shortest_distances_of_other_pairs_Å": {"Rb–K": 3.93}, "lowest_mixture_of_other_formulas": [{"formula": "Rb2AsF5", "space_group": "Cmcm", "share_of_atoms": 0.8, "formation_energy_eV_per_atom": -2.688, "structure_is_by_analogy": true}, {"formula": "KF", "space_group": "Fm-3m", "share_of_atoms": 0.2, "formation_energy_eV_per_atom": -2.929, "structure_is_from": "the Materials Project"}], "energy_above_that_mixture_meV_per_atom": 76}, "structure": {"cell": {"a": 9.084}, "sites": [["Rb", "8c", 0.25, 0.25, 0.25], ["K", "4a", 0, 0, 0], ["As", "4b", 0.5, 0.5, 0.5], ["F", "24e", 0.2745, 0, 0]], "relaxed_in": "r²SCAN", "before_relaxation": {"source": "a calculated one from the Materials Project", "space_group": "Fm-3m", "cell": {"a": 9.243}, "sites": [["Rb", "8c", 0.25, 0.25, 0.25], ["K", "4a", 0, 0, 0], ["As", "4b", 0.5, 0.5, 0.5], ["F", "24e", 0.2757, 0, 0]]}}, "notes_on_the_results": {"notes": ["Another structure of this formula, one from OQMD in space group P2_1/c, lies 11 meV per atom below the crystal. That structure has a formation energy of −2.671 eV per atom and 18.6 Å³ per atom, and is listed with 20 atoms in its primitive cell. On its own mesh of k-points, that structure's gap is 5.1 eV in r²SCAN.", "No moments survive from a start with parallel spins.", "The band gap is direct, at L."]}, "run_times": {"relaxation_and_ground_state": ["The learned potential PET-MAD, first guess at the structure, which DFT may not use (10 atoms): 13 s on 4 vCPUs (Intel Xeon).", "r²SCAN single point, 2 runs (10 atoms): 4 s (4×4×4 k-mesh, spin-polarised) and 4 s (6×6×6 k-mesh) on 4 vCPUs.", "r²SCAN relaxation (10 atoms, 4×4×4 k-mesh, 5 steps): 5 s on 4 vCPUs (Intel Xeon 6975P-C).", "r²SCAN single point with band energies, 3 runs (10 atoms, 4×4×4 k-mesh): from 4 s (bands at 13 k-points) to 14 s (bands at 32 k-points) on 4 vCPUs, summing to 25 s.", "Together these used 3.4 vCPU-minutes."]}}